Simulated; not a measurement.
{"formula": "Ba2Fe2AlF11", "space_group": "P3_2", "property": "effective masses", "method": {"name": "r²SCAN+U without spin–orbit coupling or phonons, as the bare bands' conductivity masses, averaged over each edge's carriers at 300 K", "program": "The DFT code and BoltzTraP2 26.3.1"}, "notes": ["A carrier's mass is the harmonic mean over directions.", "The distance to the next band is the least at one k-point, among the states within 0.1 eV of the edge.", "The masses are averaged over magnetic domains.", "A density-of-states mass is that of one band with both spins which would hold as many carriers.", "The moments are held in their order, which a real crystal may have lost at 300 K. Another order, even of nearly the same energy, can halve or double a heavy mass.", "Values are capped at 50 mₑ. A heavier mass is only rough, and the interpolation's noise can make it far too light.", "These masses can depend strongly on the U, and with the same U two codes differed by a quarter in one of our tests. Real carriers in such a crystal may hop as small polarons, which are left out.", "The remaining notes are on the crystal's structure and ground state.", "In our tests on five chlorides and bromides, the gap in r²SCAN with a U was up to 1.5 eV too narrow. We have tested no fluoride, whose gap may be several eV too narrow.", "r²SCAN+U can choose the wrong magnetic order, or give one to a crystal that really has none."], "caution": "Some of these results are doubtful; see the notes after them.", "structure": {"cell": {"a": 7.352, "c": 14.194}, "sites": [["Ba", "3a", 0.0085, 0.1377, 0], ["Ba", "3a", 0.1602, 0.5105, 0.5326], ["Fe", "3a", 0.0204, 0.6798, 0.1165], ["Fe", "3a", 0.439, 0.1385, 0.6095], ["Al", "3a", 0.4995, 0.1729, 0.1276], ["F", "3a", 0.0069, 0.7534, 0.9761], ["F", "3a", 0.0071, 0.6076, 0.2571], ["F", "3a", 0.0908, 0.421, 0.841], ["F", "3a", 0.1383, 0.0453, 0.8213], ["F", "3a", 0.1544, 0.3626, 0.3111], ["F", "3a", 0.1539, 0.5191, 0.0795], ["F", "3a", 0.296, 0.2385, 0.1409], ["F", "3a", 0.4118, 0.0711, 0.0152], ["F", "3a", 0.4131, 0.2709, 0.4639], ["F", "3a", 0.5498, 0.225, 0.7554], ["F", "3a", 0.5635, 0.2524, 0.2501]], "relaxed_in": "r²SCAN+U (U = 2.5 eV on Fe)", "starting_structure": "a calculated one from the Materials Project"}, "values": {"electron_mass_mₑ": 30, "electron_masses_by_direction_mₑ": {"in the ab plane": 26, "along c": 43}, "electron_density_of_states_mass_mₑ": 5.1, "effective_density_of_conduction_states_at_300_K_per_cm3": 2.9e+20, "conduction_bottom_at": "Γ", "distance_to_the_next_conduction_band_of_its_spin_eV": 0.03, "distance_to_the_conduction_bottom_of_the_other_spin_eV": 0.05, "hole_mass_mₑ": "over 50", "hole_masses_by_direction_mₑ": {"in the ab plane": "over 50", "along c": "over 50"}, "hole_density_of_states_mass_mₑ": 16, "effective_density_of_valence_states_at_300_K_per_cm3": 1.6e+21, "valence_top_at": "A", "distance_to_the_next_valence_band_of_its_spin_eV": 0.06, "distance_to_the_valence_top_of_the_other_spin_eV": 0.05}, "ground_state": {"method": "r²SCAN+U", "program": "dft", "energy_above_hull_meV_per_atom": 27, "magnetic_order": "ferrimagnetic", "kind_of_order_is_decided_in_this_method": false}, "notes_on_the_results": {"notes": ["The valence band comes within 0.02 eV of its top at Γ too.", "Holes, whose edge lies at A: 2200 mₑ in the ab plane and 78000 along c, with a harmonic mean of 3200. Their band comes within 0.02 eV of that edge at Γ, where the gap counts as direct. Their density-of-states mass, that of one band with both spins which would hold as many carriers as all their valleys do, is 15.8 mₑ. At the edge's own wavevector, the next band of its spin lies 0.07 eV lower. Among the states within 0.1 eV of the edge, that vertical distance falls to about 0.06 eV. The other spin's edge lies about 0.05 eV lower.", "The remaining notes are on the crystal's structure and ground state.", "The magnetic order is undecided, since the lowest states are too close to rank with confidence.", "The gap depends on the order: in r²SCAN+U and on the same k-points, another state, with opposed spins and no net moment, has a gap that is 0.09 eV wider."], "on_the_method": {"known_error": "We have no test on magnets or on bands as narrow as its electrons' and holes', whose masses depend strongly on the functional and the U, and whose real carriers often hop as small polarons."}}, "run_times": {"this_property": ["r²SCAN+U single point with band energies, 6 runs (48 atoms, 72 k-points, spin-polarised): from 2.4 min (bands at 35 k-points) to 11 min (bands at 160 k-points) on 16 vCPUs, summing to 31 min.", "BoltzTraP2, band interpolation and Boltzmann transport (48 atoms, 15 bands, 59 irreducible k-points): 4 s on 4 vCPUs (AMD EPYC).", "Together these used 8.3 vCPU-hours."]}}